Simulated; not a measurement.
{"material": "amorphous Ge₂₇As₁₅Se₃₁.₃Te₂₆.₇", "family": "chalcogenide glasses", "design": {"Ge": 27, "As": 15, "Sb": 0, "Si": 0, "Ga": 0, "chalcogens": {"Se": 54, "Te": 46}}, "nominal_atomic_percent": {"Ge": 27, "As": 15, "Se": 31.32, "Te": 26.68}, "method": "A learned potential (a NEP fitted to r²SCAN-D3) cooled 16 melts of about 400 atoms from 1400 K at 0.5 K/ps in LAMMPS. The melts were cooled under 0.1 GPa, which was then released. The densities and neighbours are the potential's, at 300 K, over the 16 that stayed amorphous. The mean coordination counts an atom's neighbours, which lie within 1.18 times the sum of the covalent radii. The neighbours are counted in the same way. The rest are means over small cells, which the potential quenched faster. r²SCAN-D3 in the DFT code relaxed the atoms without spin, in a cell whose volume the potential had set, and HSE06 was run on the result. A gap lies between a cell's highest filled and lowest empty levels at Γ. The gap without tail states leaves about four orbitals per hundred atoms out of each band. The formation energy is from the elements' crystals, with no correction. The quench is many orders of magnitude faster than any real melt's, and the glass has no hydrogen or pores, so a deposited film may be denser or lighter. This composition may crystallise or unmix when it is really melted. In tests r²SCAN-D3 lowered the potential's resting cells by 20 to 75 meV/atom, so the potential's structures are approximate.", "check_against_measurements": {"summary": "This method's density was compared with 44 bulk chalcogenide glasses. It was 5% low on average and 12% low at worst, and a change between any two was off by 4.4% (root mean square). Between like glasses of one series it did no better than keeping the volume of an atom constant. The error follows the composition, for a reason that is unchecked. Ge–As–Se glasses with at most 25% Ge and at least 60% Se were 6 to 10% too light and GeS₂ 12%, while selenides with 33 to 40% Ge were within 2%, glasses with Ga within about 3%, and tellurides 0 to 5% too light. The number density is the same quantity over the known mean mass, so it has the same errors. No deposited film was compared, and nor was any gap, formation energy or coordination number.", "properties": {"density": {"bar": "met", "least_change_taken_as_resolved": "13%"}, "number density": {"bar": "met", "least_change_taken_as_resolved": "13%"}}}, "density_g_per_cm3": {"mean": 4.696, "standard_error": 0.009}, "atoms_per_nm3": {"mean": 31.554, "standard_error": 0.061}, "mean_coordination": {"mean": 2.723, "standard_error": 0.004}, "formation_energy_ev_per_atom": {"mean": -0.04, "standard_error": 0.003}, "r2scan_gap_ev": {"mean": 0.698, "standard_error": 0.059}, "r2scan_gap_without_tail_states_ev": {"mean": 1.243, "standard_error": 0.032}, "hse06_gap_ev": {"mean": 1.011, "standard_error": 0.093}, "hse06_gap_without_tail_states_ev": {"mean": 1.653, "standard_error": 0.036}, "each_glass_density_g_per_cm3": [4.661, 4.713, 4.762, 4.65, 4.684, 4.743, 4.7, 4.666, 4.664, 4.689, 4.697, 4.741, 4.684, 4.64, 4.748, 4.697], "neighbours": {"As": {"As": {"number": 0.69, "distance_angstrom": 2.521}, "Ge": {"number": 0.645, "distance_angstrom": 2.503}, "Se": {"number": 0.719, "distance_angstrom": 2.433}, "Te": {"number": 0.958, "distance_angstrom": 2.663}}, "Ge": {"As": {"number": 0.358, "distance_angstrom": 2.503}, "Ge": {"number": 0.248, "distance_angstrom": 2.545}, "Se": {"number": 1.948, "distance_angstrom": 2.416}, "Te": {"number": 1.311, "distance_angstrom": 2.669}}, "Se": {"As": {"number": 0.344, "distance_angstrom": 2.433}, "Ge": {"number": 1.679, "distance_angstrom": 2.416}, "Se": {"number": 0.001, "distance_angstrom": 2.374}, "Te": {"number": 0.033, "distance_angstrom": 2.627}}, "Te": {"As": {"number": 0.539, "distance_angstrom": 2.663}, "Ge": {"number": 1.326, "distance_angstrom": 2.669}, "Se": {"number": 0.039, "distance_angstrom": 2.627}, "Te": {"number": 0.285, "distance_angstrom": 2.829}}}, "small_cells": {"asked": 6, "relaxed": 6, "with_hse06": 6, "whose_relaxation_ended_early": 0, "with_crystalline_order": 0}, "run_times": ["a learned potential's quench at 0.5 K/ps in LAMMPS, 4 melts to a run, 4 runs (399 to 401 atoms): 5,845 to 5,945 s each on 4 vCPUs (AMD EPYC).", "a learned potential's quench of 6 small cells in LAMMPS (79 atoms): 235 s on 4 vCPUs (AMD EPYC).", "r²SCAN-D3 relaxation, 6 runs (79 to 81 atoms): 115 to 559 s each on 16 vCPUs (AMD EPYC, Intel Xeon).", "r²SCAN-D3 single point, 6 runs (79 to 81 atoms): 11 to 22 s each on 16 vCPUs (AMD EPYC, Intel Xeon).", "HSE06 single point, 6 runs (79 to 81 atoms): 33 to 90 s each on 16 vCPUs (AMD EPYC, Intel Xeon)."]}